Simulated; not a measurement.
{"formula": "ZrCl4", "space_group": "P2/c", "property": "Seebeck coefficient against doping and temperature", "of": {"carriers": "holes"}, "method": {"name": "Boltzmann equation at a constant relaxation time, on HSE06's bands with spin–orbit coupling, as our own script fitted them to its levels and r²SCAN's", "program": "The DFT code and BoltzTraP2 26.3.1", "known_error": "In our only tests with gaps over 1 eV in r²SCAN, on three oxides and TiCoSb, whose gaps reach 2.2 eV, it fell short of all 14 measured coefficients, typically by a third."}, "notes": ["BoltzTraP2 interpolated the bands from 135 k-points that symmetry leaves distinct, and misses further points near the edges by about 2 meV.", "Each mass is that of one parabolic band with as many holes and the same conductivity or Seebeck coefficient.", "While one sign of carrier conducts, the coefficient depends on how the relaxation time changes with energy, and not on its length. The second set of values has scattering in proportion to the density of states, which in doped crystals missed measurements by more, nearly always falling short, and sometimes had the wrong sign.", "Doping only moves the Fermi level in the static crystal's bands, which is crude at 10²¹ per cm³. Phonon drag and polarons are left out, and whether the crystal can be so doped or so heated isn't calculated.", "The remaining notes are on the crystal's structure and ground state.", "The gap of a halide in r²SCAN+rVV10 is typically 25 to 35% too narrow, by our tests."], "caution": "Some of these results are doubtful; see the notes after them.", "values": {"net_doping_per_cm3": [1e+18, 1e+19, 1e+20, 1e+21], "seebeck_coefficient_microvolt_per_K": {"300 K": [688, 490, 295, 124], "600 K": [776, 577, 380, 188], "900 K": [820, 622, 424, 228]}, "seebeck_coefficient_with_scattering_by_density_of_states_microvolt_per_K": {"300 K": [608, 410, 219, 63], "600 K": [711, 512, 316, 129], "900 K": [767, 569, 371, 178]}, "seebeck_coefficient_by_axis_microvolt_per_K": {"best conducting": {"300 K": [690, 492, 298, 129], "600 K": [777, 579, 381, 188], "900 K": [816, 618, 419, 222]}, "second": {"300 K": [684, 486, 291, 116], "600 K": [766, 567, 370, 177], "900 K": [808, 609, 411, 215]}, "third": {"300 K": [720, 522, 330, 179], "600 K": [873, 676, 479, 292], "900 K": [934, 736, 538, 342]}}, "conductivity_over_relaxation_time_1e18_per_ohm_m_s": {"300 K": [0.011, 0.11, 1.1, 9.0], "600 K": [0.0073, 0.073, 0.72, 6.4], "900 K": [0.0051, 0.051, 0.51, 4.7]}, "conductivity_over_relaxation_time_by_axis_1e18_per_ohm_m_s": {"best conducting": {"300 K": [0.016, 0.16, 1.6, 13], "600 K": [0.011, 0.11, 1.1, 9.6], "900 K": [0.0077, 0.077, 0.76, 7.0]}, "second": {"300 K": [0.016, 0.16, 1.6, 13], "600 K": [0.01, 0.1, 0.99, 8.6], "900 K": [0.0068, 0.068, 0.67, 6.0]}, "third": {"300 K": [0.00077, 0.0077, 0.076, 0.72], "600 K": [0.00085, 0.0085, 0.085, 0.88], "900 K": [0.001, 0.01, 0.1, 1.0]}}, "fermi_level_below_the_valence_band_top_eV": {"300 K": [-0.14, -0.08, -0.02, 0.06], "600 K": [-0.35, -0.23, -0.11, 0.02], "900 K": [-0.59, -0.41, -0.23, -0.04]}, "conductivity_mass_in_electron_masses": {"300 K": [2.5, 2.5, 2.6, 3.1], "600 K": [3.9, 3.9, 3.9, 4.4], "900 K": [5.5, 5.5, 5.5, 6.0]}, "seebeck_mass_in_electron_masses": {"300 K": [4.5, 4.5, 4.6, 4.7], "600 K": [4.4, 4.4, 4.4, 4.3], "900 K": [4.2, 4.2, 4.2, 4.1]}, "highest_power_factor_over_relaxation_time_1e10_W_per_m_K2_s": {"300 K": 15, "600 K": 22, "900 K": 24}, "doping_at_that_power_factor_per_cm3": {"300 K": 6e+20, "600 K": 1e+21, "900 K": 1e+21}, "seebeck_coefficient_at_that_power_factor_microvolt_per_K": {"300 K": 157, "600 K": 188, "900 K": 228}, "gap_of_these_bands_eV": 4.77}, "structure": {"cell": {"a": 6.307, "b": 7.341, "c": 6.214, "beta": 109.05}, "sites": [["Zr", "2e", 0, 0.1672, 0.25], ["Cl", "4g", 0.2306, 0.1093, 0.9973], ["Cl", "4g", 0.2572, 0.3684, 0.4852]], "relaxed_in": "r²SCAN+rVV10", "starting_structure": "a measured one from the Crystallography Open Database"}, "ground_state": {"method": "r²SCAN+rVV10", "program": "dft", "energy_above_hull_meV_per_atom": 0, "magnetic_order": "none"}, "notes_on_the_results": {"notes": ["The bands are r²SCAN's, corrected by a fit to HSE06's own levels at 47 k-points. Near the edges the fit misses a point that is left out of it by about 2 meV, on average.", "The bands have a gap of 4.77 eV, against a gap of 3.92 eV in r²SCAN with spin–orbit coupling.", "Within 0.3 eV of their top, the valence bands have maxima at Γ (one valley), at the zone-boundary point k = (0.5, 0, −0.5) (one valley, 0.04 eV lower), at a point near k = (0.35, 0.31, −0.33) (4 valleys, 0.22 eV lower) and at the zone-boundary point k = (0.5, 0.5, 0) (one valley, 0.28 eV lower). Here k is in the reciprocal axes of the conventional cell. Valleys with a barrier of under 15 meV between them count as one.", "The values without an axis are for grains of all orientations side by side. In so low a symmetry the axes are the conductivity's principal ones, which are found anew at each doping and temperature. It can conduct under 5% as well along the third as it does at best, so the coefficient there is of little use.", "The highest power factor is sought among the dopings of 10¹⁷ to 10²¹ per cm³ that give the coefficient the carriers' own sign, and leave the Fermi level within 0.5 eV of the gap. At 600 and 900 K it is still rising at one of those limits."]}, "run_times": {"this_property": ["r²SCAN single point, 2 runs (10 atoms): 7 s (45 k-points) and 11 s (144 k-points) on 4 vCPUs (AMD EPYC).", "r²SCAN single point with band energies (10 atoms, 45 k-points, bands at 86 k-points): 8 s on 16 vCPUs (Intel Xeon).", "r²SCAN single point with band energies, 3 runs (10 atoms, 45 k-points): from 7 s (bands at 10 k-points) to 11 s (bands at 26 k-points) on 4 vCPUs (AMD EPYC), summing to 28 s.", "r²SCAN+SOC single point with band energies, 4 runs (10 atoms, 45 k-points): from 6 s (bands at 3 k-points) to 46 s (bands at 124 k-points) on 16 vCPUs, summing to 80 s.", "Gaussian-process model of a hybrid's correction to the bands, 3 runs: 2 to 3 s each on 4 vCPUs (Intel Xeon), summing to 7 s.", "HSE06+SOC single point with band energies, 2 runs (10 atoms, 20 k-points, light settings): 74 s (bands at 21 k-points) and 2.2 min (bands at 17 k-points) on 16 vCPUs (Intel Xeon).", "BoltzTraP2, band interpolation and Boltzmann transport (10 atoms, 18 bands, 135 irreducible k-points): 6 s on 4 vCPUs (Intel Xeon).", "BoltzTraP2, band interpolation and search for valleys (10 atoms, 18 bands, 135 irreducible k-points): 2 s on 4 vCPUs (Intel Xeon).", "Together these used 83 vCPU-minutes."]}}